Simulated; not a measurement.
{"formula": "HgAlTeI", "space_group": "P3m1", "property": "band gap", "method": {"name": "HSE06, without phonons or spin–orbit coupling, but for the values that name the coupling", "program": "dft", "known_error": "In our tests on 150 semiconductors to which it gave 1 to 4 eV, HSE06 missed the measured gap by 0.3 eV on average, and was up to about 1 eV too narrow in ionic ones."}, "notes": ["The change that spin–orbit coupling makes to the gap is from HSE06 made self-consistent with it.", "In our tests on 16 gaps under 4 eV, HSE06 with the coupling was 0.2 eV narrower than measured on average, and it can be 1 eV narrower in an ionic crystal."], "caution": "The crystal's structure or ground state is in some doubt; see the notes after the results.", "values": {"band_gap_eV": 2.59, "gap_type": "indirect", "valence_top_at": "H", "conduction_bottom_at": "M", "least_direct_gap_eV": 2.72, "least_direct_gap_at": "M", "band_gap_with_spin_orbit_eV": 2.23, "least_direct_gap_with_spin_orbit_eV": 2.54}, "structure": {"cell": {"a": 4.113, "c": 9.678}, "sites": [["Hg", "1a", 0, 0, 0], ["Al", "1b", "1/3", "2/3", 0.4424], ["Te", "1c", "2/3", "1/3", 0.3167], ["I", "1b", "1/3", "2/3", 0.6981]], "relaxed_in": "r²SCAN+rVV10", "starting_structure": "a calculated one from the Alexandria database"}, "ground_state": {"method": "r²SCAN+rVV10", "program": "dft", "energy_above_hull_meV_per_atom": 82, "band_gap_eV": 2.2, "band_gap_with_spin_orbit_eV": 1.83, "magnetic_order": "none"}, "notes_on_the_results": {"notes": ["The remaining notes are on the crystal's structure and ground state.", "The crystal's relaxation moved far from the starting structure.", "The crystal's relaxation began in space group Cm with 4 atoms in the primitive cell, and ended within 0.03 Å of the higher symmetry of space group P3m1."]}, "run_times": {"this_property": ["HSE06 single point with band energies, 2 runs (4 atoms): 16 s (30 k-points, bands at 5 k-points) and 20 s (72 k-points, bands at 4 k-points) on 16 vCPUs (Intel Xeon).", "HSE06+SOC single point with band energies (4 atoms, 30 k-points, bands at 5 k-points): 2.2 min on 16 vCPUs (Intel Xeon).", "Together these used 46 vCPU-minutes."]}}